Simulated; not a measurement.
{"formula": "Rh2CuSn", "space_group": "Fm-3m", "property": "relaxed structure and ground state", "method": {"name": "rVV10", "program": "VASP 6.6.1", "in_general": "The crystal is relaxed with density functional theory in VASP, a plane-wave PAW code, using rVV10, a nonlocal van der Waals functional, with spin. DFT starts from a learned potential's guess (PET-MAD or PET-OMat) where that lies near the starting structure, and from the starting structure too where the guess goes far. A few collinear magnetic orders are tried wherever a moment survives, and the relaxation keeps the starting symmetry unless such an order lowers it. All this is at 0 K, for perfectly ordered crystals, without zero-point energy, spin–orbit coupling or a Hubbard U. VASP gives the energies, forces and stresses, and our own optimiser moves the atoms and the cell, with the stress corrected for the finite cutoff."}, "values": {"volume_Å3_per_atom": 15.36, "density_g_per_cm3": 10.49, "formation_energy_eV_per_atom": -0.296, "band_gap_eV": 0.0, "magnetic_order": "none"}, "structure": {"cell": {"a": 6.264}, "sites": [["Rh", "8c", 0.25, 0.25, 0.25], ["Cu", "4a", 0, 0, 0], ["Sn", "4b", 0.5, 0.5, 0.5]], "relaxed_in": "rVV10", "starting_structure": "a measured one from the Crystallography Open Database", "before_relaxation": {"space_group": "Fm-3m", "cell": {"a": 6.146}, "sites": [["Rh", "8c", 0.25, 0.25, 0.25], ["Cu", "4a", 0, 0, 0], ["Sn", "4b", 0.5, 0.5, 0.5]]}}, "measured": ["Measured at an unlisted temperature: a = 6.146 Å (Suits, Solid State Communications 18, 423, 1976; COD 1525353). The relaxed volume is 5.9% larger."], "notes_on_the_results": {"notes": ["Relaxed Rh₂CuSn: space group Fm-3m, 4 atoms in the primitive cell, 15.36 Å³ per atom, 10.49 g/cm³", "Neighbours: Rh has 4 Cu at 2.71 Å, 4 Sn at 2.71 Å and 6 Rh at 3.13 Å. Cu has 8 Rh at 2.71 Å and 6 Sn at 3.13 Å. Sn has 8 Rh at 2.71 Å and 6 Cu at 3.13 Å.", "Formation energy: −0.296 eV per atom, from fcc Rh (space group Fm-3m), fcc Cu (space group Fm-3m) and grey Sn (space group Fd-3m).", "Magnetism: no moments. No lower state came from starting with parallel spins.", "Band gap (rVV10): none, so it is a metal. The density of states at the Fermi level, averaged over about 0.1 eV, is 0.44 per eV per atom."]}, "run_times": {"this_calculation": ["VASP, rVV10 single point, 3 runs (4 atoms, light settings): from 14 s (7×7×7 k-mesh) to 44 s (7×7×7 k-mesh, spin-polarised) on 16 vCPUs, summing to 74 s.", "The learned potential PET-OMat, finite-difference Hessian to precondition DFT's relaxation, 2 runs (4 atoms): 7 to 8 s each on 4 vCPUs (Intel Xeon).", "VASP, rVV10 relaxation, 2 runs (4 atoms, 3 steps): 57 s (7×7×7 k-mesh) and 1.9 min (12×12×12 k-mesh) on 16 vCPUs (Intel Xeon).", "VASP, rVV10 single point with band energies (4 atoms, 9×9×9 k-mesh, bands at 72 k-points): 36 s on 16 vCPUs (Intel Xeon).", "Together these used 76 vCPU-minutes."]}}